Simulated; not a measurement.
{"formula": "TiCuGe", "space_group": "P-62m", "property": "Bader charges", "method": {"name": "r²SCAN, with Bader's analysis of the density", "program": "our DFT code", "known_error": "In our tests on over 100 crystals, our DFT code's and VASP's mean charges of an element differed by 0.01 e in the median, and by about 0.3 e at most, in perchlorates, where our DFT code's match a calculation with all the electrons."}, "notes": ["Sites are numbered by element in the order of the structure's list, and are given only where an element's atoms differ by 0.05 e or more.", "A Bader charge is not an oxidation state: in a salt it's usually smaller, and in an alloy it also counts how the atoms share the space.", "Our own script averages the atoms' charges, and gives any maximum of the density on a bond between two like atoms of a non-metal or metalloid to those atoms.", "Electrons between the atoms, as in an electride, count as an atom's unless the density has a maximum there.", "The remaining notes are on the crystal's structure and ground state.", "r²SCAN can give a metal moments that are too large, or that the real one lacks, and can choose the wrong order."], "structure": {"cell": {"a": 6.245, "c": 3.862}, "sites": [["Ti", "3f", 0.4262, 0, 0], ["Cu", "3g", 0.7579, 0, 0.5], ["Ge", "1a", 0, 0, 0], ["Ge", "2d", "1/3", "2/3", 0.5]], "relaxed_in": "r²SCAN", "starting_structure": "a calculated one from the Alexandria database"}, "values": {"mean_charges_e": {"Ti": 1.32, "Cu": -0.27, "Ge": -1.05}, "charges_of_unlike_sites_e": {"Ge1": -0.75, "Ge2": -1.2}, "mean_basin_volumes_Å3": {"Ti": 11.1, "Cu": 13.3, "Ge": 19.1}}, "ground_state": {"method": "r²SCAN", "program": "our DFT code", "energy_above_hull_meV_per_atom": 25, "magnetic_order": "antiferromagnetic"}, "notes_on_the_results": {"notes": ["The remaining notes are on the crystal's structure and ground state.", "The crystal lies 25 meV per atom above another structure of this formula, one built by analogy with a form of HfCuGe, in space group I4/mmm."]}, "run_times": {"this_property": ["Our DFT code, r²SCAN single point with Bader charges (18 atoms, 448 k-points, spin-polarised): 71 s on 16 vCPUs (Intel Xeon)."]}}